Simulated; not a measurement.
{"formula": "MnAl", "space_group": "P4/mmm", "property": "phonon-limited electrical resistivity", "method": {"name": "Harmonic phonons and their coupling to each spin's electrons by linear response in PBEsol, without spin–orbit coupling, and then the Boltzmann equation with the spins held in the ground state's order, whose result our own script scales to the converged plasma energies", "program": "dft", "known_error": "It leaves out magnons and disorder of the spins, and in our tests it gave 0.24 to 0.79 times the measured resistivities of seven magnets that are ordered at 300 K, and Fe's current a polarisation of 21%, against 77% measured in a film (arXiv:2412.20531)."}, "notes": ["The mesh of phonons stands for a supercell 11 Å wide.", "The resistivity that is given without an axis is the inverse of the conductivity's mean over directions, any mean free path is a mean too, and each plasma energy a root mean square.", "Magnons and disorder of the spins are left out. They add to the resistivity and mix the two spins' currents, the more so the nearer the ordering temperature is, which isn't calculated here.", "A magnet's phonons are interpolated plainly, with no correction from the mesh for the Fermi surface, which can put λ a fifth or more off.", "These numbers are for spins that are held in order, which can itself make directions differ. If the real crystal orders only below 300 K, or not at all, then at 300 K its current isn't polarised, and any disordered moments may scatter more than the phonons do.", "It's in PBEsol since the DFT code's linear response in r²SCAN doesn't take magnets.", "The remaining notes are on the crystal's structure and ground state.", "r²SCAN can give a metal moments that are too large, or that the real one lacks, and can choose the wrong order.", "r²SCAN's large moments on Mn made several metals' volumes over 5% too large in our tests."], "caution": "Some of these results are doubtful; see the notes after them.", "structure": {"cell": {"a": 2.786, "c": 3.578}, "sites": [["Mn", "1a", 0, 0, 0], ["Al", "1d", 0.5, 0.5, 0.5]], "relaxed_in": "r²SCAN", "starting_structure": "a calculated one from the Materials Project"}, "values": {"resistivity_300K_microohm_cm": 14, "resistivity_by_axis_300K_microohm_cm": {"a": 14, "c": 15}, "current_weighted_mean_free_path_300K_nm": 11, "size_of_the_currents_spin_polarisation_percent": 0, "carriers_by_spin": {"each": {"plasma_energy_eV": 3.0, "states_at_fermi_level_per_eV_per_atom": 0.23, "electron_phonon_coupling_lambda": 0.27, "transport_electron_phonon_coupling": 0.29}}}, "measured": ["The measured Curie temperature is 650 K (quoted by Kurichenko et al., arXiv:2007.02177, 2020)."], "ground_state": {"method": "r²SCAN", "program": "dft", "energy_above_hull_meV_per_atom": 0, "magnetic_order": "antiferromagnetic"}, "notes_on_the_results": {"notes": ["The values aren't for the structure given, but for the one to which it relaxes again in PBEsol, where its volume is 9.3% smaller and its cell's proportions change by 9%. The moments within its atoms' spheres are 34% smaller than the ground state's.", "The two spins conduct alike along every direction, so the current isn't polarised.", "Any mean free path isn't scaled to the converged plasma energies, and its convergence wasn't checked. With an eighth of the points on the mesh for the Fermi surface, the resistivity differs by up to 1%. For any spin that carries much of the current, the full mesh's density of states is within 3% of the converged one. The phonons' own mesh wasn't refined.", "In PBEsol the crystal relaxed again to a c axis 9% shorter than the ground state's. So a difference from a value for the structure given may be partly the structure's."]}, "run_times": {"this_property": ["PBEsol single point (4 atoms, 144 k-points, spin-polarised): 2 s on 4 vCPUs (AMD EPYC).", "PBEsol relaxation, 2 runs (4 atoms, 726 k-points, spin-polarised): 4 s (6 steps) and 4 s (2 steps) on 4 vCPUs (AMD EPYC).", "PBEsol relaxation (4 atoms, 4,046 k-points, spin-polarised, 7 steps): 9 s on 16 vCPUs (AMD EPYC).", "PBEsol DFPT electron–phonon coupling with its ground state and Boltzmann resistivity (4 atoms, 864 k-points, 32-point q-mesh, 16,384-point fine k- and q-mesh, spin-polarised): 7.0 min on 60 vCPUs (Intel Xeon).", "Together these used 7.0 vCPU-hours."]}}